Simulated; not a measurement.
{"formula": "B6As", "space_group": "R-3m", "property": "point defect", "of": {"defect": "Sn on As's site"}, "method": {"name": "r²SCAN supercell at one k-point, searched from several starting structures in PBEsol, corrected for its size, and set against HSE06's band edges", "program": "VASP 6.6.1, with our DFT code for the band edges and the permittivity, and pydefect 0.10.1 for the correction", "known_error": "Twenty-four acceptors' levels were 0.26 eV from measured ones on average, and mostly too deep; formation energies were 0.5 eV off for Schottky and Frenkel pairs, nearly all in halides, and a like calculation of neutral oxygen vacancies was 0.8 eV off."}, "notes": ["Charges from +3 to −1 were calculated, in a supercell of 112 atoms whose images lie 10.6 Å apart. There, at one mean-value k-point, away from Γ, VASP relaxed 13 defect structures with PBEsol, and then, with r²SCAN, the best at each charge that the defect held. A relaxation stops, often at its first step in the second functional, once it is predicted to gain under 4 meV more in the first or 8 meV in the second, and that gain is counted. One that runs out of steps may have up to 50 meV left. The size correction (after Kumagai and Oba) uses a static permittivity of 7.5 to 8.2 by axis.", "The remaining notes are on the crystal's structure and ground state.", "The gap in r²SCAN is typically 20 to 30% too narrow, by our tests."], "caution": "Some of these results are doubtful; see the notes after them.", "structure": {"cell": {"a": 6.132, "c": 11.896}, "sites": [["B", "18h", 0.1033, 0.8967, 0.3816], ["B", "18h", 0.1503, 0.8497, 0.5279], ["As", "6c", 0, 0, 0.1004]], "relaxed_in": "r²SCAN", "starting_structure": "a calculated one from the Materials Project"}, "values": {"host_band_gap_eV": 3.4, "stable_charges": [0, -1], "further_charges_may_be_stable": true, "transition_levels": [{"charges": "0/-1", "above_valence_band_eV": 1.27, "below_conduction_band_eV": 2.13}], "formation_energy_with_fermi_level_at_valence_band_top_eV": {"0": 2.29, "-1": 3.56}, "formation_energy_with_fermi_level_in_mid_gap_eV": 1.86, "growth_for_these_energies": {"favours_the_defect": "most", "chemical_potentials_from_elements_at_0_K_eV": {"Sn": 0.0, "As": -1.47}, "in_equilibrium_with": ["elemental B", "elemental Sn"]}, "unpaired_electrons": {"0": 1, "-1": 0}, "capture_of_a_carrier": {"charge_before": 0, "captures": "electron", "zero_phonon_line_eV": 2.13, "relaxation_energy_eV": 0.19, "mean_phonon_energy_meV": 92, "huang_rhys_factor": 2.1, "classical_barrier_to_nonradiative_capture_eV": 4.89, "emission_peak_if_radiative_eV": 1.94, "emission_width_at_300_K_eV": 0.32}}, "ground_state": {"method": "r²SCAN", "program": "our DFT code", "energy_above_hull_meV_per_atom": 0, "magnetic_order": "none"}, "notes_on_the_results": {"notes": ["Aligned by the mean electrostatic potential, HSE06's valence-band top lies 0.34 eV below r²SCAN's, and its conduction-band bottom 0.18 eV above r²SCAN's, whose gap is 2.88 eV with the supercell's settings. Unless it is said below, a deep level stays put while those edges move, so its depth changes by that edge's shift.", "It isn't clear whether one of its orbitals shifts with a band edge from r²SCAN to HSE06, which leaves its donor level (between 2.98 and 3.40 eV below the conduction-band bottom) unsettled.", "At a charge of −1, it has 3 B at 2.08 Å and 1 As at 2.49 Å, where As had 3 B at 2.00 Å and 1 As at 2.39 Å. At a charge of 0, with one unpaired electron and 58% of the atoms' spin on one Sn and two B, it has 3 B at 2.07 to 2.15 Å and 1 As at 2.47 Å, where As had 3 B at 2.00 Å and 1 As at 2.39 Å.", "At a charge of 0 the defect can capture an electron from the conduction-band bottom, which frees 2.13 eV. The atoms then move, by 1.0 amu^½ Å in mass-weighted distance, and give 0.19 eV to phonons, so the emission peaks at 1.94 eV. By the forces that set off that motion, the phonons' mean energy is 92 meV, and so the Huang–Rhys factor is 2.1. That makes the band 0.31 eV wide at half its height in the cold, and 0.32 eV at 300 K. The two states' parabolas cross 4.9 eV up, which is the classical barrier to capture without light. Any error in HSE06's gap passes into these energies. Stiff modes rule the phonons' mean energy, so the Huang–Rhys factor is a lower bound. In our tests in GaN, this method's emission peaks were 0.15 to 0.9 eV too low.", "These numbers aren't settled, and are only for information. With the Fermi level at the valence-band top, the formation energy came out at 4.22 eV at a charge of +3, 2.72 eV at +2 and 2.55 eV at +1.", "Only the nearest neighbours are listed, so longer bonds may be left out. HSE06 often makes so wide a gap too narrow, by a few tenths of an eV or, in the widest, by over 2 eV, so levels may lie further from one edge or both than is given, and one just inside the true gap may be missed. The edges' error also passes into the formation energies of charged states, and of those with a shallow or localised carrier."]}, "run_times": {"this_property": ["Our DFT code, r²SCAN single point (14 atoms, 80 k-points): 4 s on 4 vCPUs (AMD EPYC 9R14).", "Our DFT code, HSE06 single point with band energies (14 atoms, 80 k-points, bands at 5 k-points): 41 s on 16 vCPUs (AMD EPYC).", "Our DFT code, r²SCAN single point with band energies (14 atoms, 175 k-points, bands at 4 k-points): 8 s on 4 vCPUs (AMD EPYC).", "Our DFT code, r²SCAN DFPT Γ-point phonons, permittivity and Born charges with their ground state (14 atoms, 5×5×5 k-mesh, further k-points of its own for the field's response): 18 s on 16 vCPUs (AMD EPYC).", "pydefect, finite-size charge corrections, 17 runs: 2 to 3 s each on 4 vCPUs, summing to 36 s.", "Its runs, timed or not, include those on the perfect crystal, and any on an element, but not those behind its hull of competing phases."]}}